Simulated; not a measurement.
{"formula": "La2Si2O7", "space_group": "C2/m", "property": "doping limits", "method": {"name": "r²SCAN supercells of the charged native defects, at one k-point, corrected for their size, and set against HSE06's band edges", "program": "VASP 6.6.1, with our DFT code for the band edges and the permittivity, and pydefect 0.10.1 for the correction", "known_error": "Where two crystals' limits differed by 0.75 eV or more, the one with the lower value had reached the higher measured carrier density in 26 of 26 p-type pairs, mostly against three oxides, and 36 of 47 n-type ones, and in wide gaps the limits can be too hopeful by 0.7 eV or more."}, "notes": ["The limits are from vacancies of La, Si and O; the vacancy of a whole Si₂O₇ ion; interstitial La, Si and O; the antisites O on La, O on Si, La on O, Si on O and Si on La. Net charges are in brackets, with any spin. With its electrons paired, each is taken at its usual charges, or, if it has none, at growing charges of both signs, up to one that is too great for it, and beyond 4 only as far as its ions' full charges lead. Unpaired electrons are tried where one of those states has a level for them. A listed state needn't be the defect's stable one anywhere in the gap, and at a high charge may include carriers that the host traps beside it. No molecular ion was calculated as an interstitial. The supercell has 66 atoms, and its images lie 9.5 Å apart. There, at one mean-value k-point, away from Γ, VASP relaxed 117 defect structures with PBEsol, and then, with r²SCAN, each defect's best at each charge that it held. A relaxation stops, often at its first step in the second functional, once it is predicted to gain under 4 meV more in the first or 8 meV in the second, and that gain is counted. One that runs out of steps may have up to 50 meV left. The size correction (after Kumagai and Oba) uses a static permittivity of 9.8 to 11.5 by axis.", "A limit is the Fermi level at which the first of these native defects costs nothing, and says nothing of whether a dopant dissolves or is shallow.", "The remaining notes are on the crystal's structure and ground state.", "The gap in r²SCAN is typically 20 to 30% too narrow, by our tests."], "caution": "Some of these results are doubtful; see the notes after them.", "values": {"host_band_gap_eV": 6.22, "p_type_limit_above_valence_band_eV": 1.73, "n_type_limit_below_conduction_band_eV": null, "growth_for_these_limits": "the best for each doping"}, "structure": {"cell": {"a": 7.269, "b": 9.497, "c": 4.771, "beta": 100.81}, "sites": [["La", "4g", 0, 0.3029, 0], ["Si", "4i", 0.2116, 0, 0.4194], ["O", "2c", 0, 0, 0.5], ["O", "4i", 0.3647, 0, 0.7146], ["O", "8j", 0.2344, 0.1415, 0.2347]], "relaxed_in": "r²SCAN", "starting_structure": "a calculated one from the Alexandria database"}, "ground_state": {"method": "r²SCAN", "program": "our DFT code", "energy_above_hull_meV_per_atom": 62, "magnetic_order": "none"}, "notes_on_the_results": {"notes": ["Aligned by the mean electrostatic potential, HSE06's valence-band top lies 0.76 eV below r²SCAN's, and its conduction-band bottom 0.37 eV above r²SCAN's, whose gap is 5.09 eV with the supercell's settings. The chemical potentials are bounded by the crystal's competing phases, calculated in our DFT code with r²SCAN at 0 K, and by O₂ at 1000 K and 1 bar, with free energies from CODATA and the NIST-JANAF tables. Any lower form of its own formula is ignored. These energies put the crystal 16 meV per atom above its competing phases of other formulas, which is within the functional's error, so it is taken as level with them, which narrows the chemical potentials' range or fixes them.", "p-type limit: 1.73 eV, counted from the valence-band top into the gap. With the Fermi level there, the O vacancy (2+) costs nothing. This is with chemical potentials, counted from the elements at 0 K, of −8.23 eV for La, −6.86 eV for Si and −1.10 eV for O, in equilibrium with O₂ gas at 1000 K and 1 bar, solid SiO₂ from the Materials Project and solid La₂SiO₅ from the Materials Project.", "In that growth, with the Fermi level at the valence-band top, the formation energies, in the order in which the donors would pin it, are −3.46 eV for the O vacancy (2+), −2.54 eV for interstitial La (3+), −3.09 eV for the Si₂O₇ vacancy (6+), −1.99 eV for interstitial Si (4+), −0.37 eV for the Si₂O₇ vacancy (5+, spin 1/2), 0.03 eV for interstitial Si (3+, spin 1/2), 0.86 eV for interstitial La (2+, spin 1/2), 2.63 eV for La on O (3+), 4.93 eV for O on Si (4+, spin 1), 4.39 eV for Si on O (3+, spin 1/2), 5.49 eV for O on Si (3+, spin 1/2), 5.15 eV for O on Si (2+), 5.86 eV for La on O (2+, spin 1/2), 6.15 eV for O on La (2+, spin 1/2), 6.93 eV for Si on O (2+), 5.88 eV for O on Si (+, spin 1/2), 6.77 eV for O on La (+, spin 1), 10.08 eV for La on O (+) and 10.61 eV for Si on O (+, spin 1/2). Where a defect costs more at a greater charge, by these energies it never takes that charge with the Fermi level in the gap. For La on O (5+), La on O (4+), a lower form of Si on O (2+), Si on O (4+), Si on O (6+), a lower form of Si on O (3+, spin 1/2), Si on O (5+) and Si on La (+) there is only a rough estimate from PBEsol, by which each would pin the Fermi level later. Around the O vacancy (2+), one Si atom nearby moves 1.2 Å away from the site, and then has 4 O at 1.61 to 1.73 Å, while one other Si atom moves 1.2 Å away from the site.", "n-type limit: not settled, since the whole cell rearranged around the La vacancy (3−) and O on La (5−), which might pin first. The structures that did settle put it at 0.56 eV or more, counted from the conduction-band bottom into the gap. With the Fermi level at that value, interstitial O (2−) costs nothing. This is with chemical potentials, counted from the elements at 0 K, of −3.08 eV for La, 0.00 eV for Si and −4.53 eV for O, in equilibrium with elemental Si, solid SiO₂ from the Materials Project and solid La₂SiO₅ from the Materials Project.", "In that growth, with the Fermi level at the conduction-band bottom, the formation energies, in the order in which the acceptors would pin it, are −1.12 eV for interstitial O (2−), −0.43 eV for the Si vacancy (4−), −0.12 eV for Si on O (2−), −0.01 eV for O on Si (6−), 0.51 eV for Si on O (3−, spin 1/2), 0.94 eV for Si on O (4−), 1.68 eV for Si on O (5−, spin 1/2), 2.84 eV for O on Si (5−, spin 1/2), 2.77 eV for the Si vacancy (3−, spin 1/2), 4.01 eV for O on Si (4−), 1.61 eV for Si on O (−, spin 1/2), 2.16 eV for interstitial O (−, spin 1/2), 6.48 eV for La on O (3−), 6.92 eV for O on Si (3−, spin 1/2), 5.85 eV for La on O (2−, spin 1/2), 9.77 eV for O on Si (2−), 6.07 eV for La on O (−) and 13.35 eV for O on Si (−, spin 1/2). Where a defect costs more at a greater charge, by these energies it never takes that charge with the Fermi level in the gap. For O on La (−), O on La (3−), a lower form of O on Si (6−), a lower form of La on O (3−) and La on O (4−) there is only a rough estimate from PBEsol, by which each would pin the Fermi level later. Interstitial O (2−) has 2 La at 2.15 Å.", "HSE06 often falls short in a gap this wide. DD-RSH-CAM, a hybrid whose exact exchange follows the crystal's screening in r²SCAN, puts the band edges 8.1 eV apart, by our DFT code and without spin–orbit coupling. In oxides that is often 0.5 eV or more too wide. With its edges in place of HSE06's, the same defects would give a p-type limit of 3.07 eV. In our tests on four oxides and nitrides, published n-type limits lay within about 0.2 eV of DD-RSH-CAM's, and three p-type ones between the two hybrids'.", "O on La (3+) and O on Si (5+) are left out, since each doesn't hold that charge here, and takes electrons from the valence band or from distant atoms. Whether a defect holds a charge was tested only in PBEsol or r²SCAN, so a state that is left out might be held with the Fermi level between r²SCAN's band edge and HSE06's. One of the runs for La on O (2−, spin 1/2) gave no usable energy, so a cheaper form may have been missed. A hole or an electron in a wide orbital that is made of a band's own states is taken to move with that band's edge from r²SCAN to HSE06. The formation energies above include that change, which is 0.76 eV for O on Si (3+, spin 1/2).", "The remaining notes are on the crystal's structure and ground state.", "The crystal lies 62 meV per atom above another structure of this formula, in space group P4_1."]}, "run_times": {"this_property": ["Our DFT code, r²SCAN single point (11 atoms, 75 k-points): 8 s on 4 vCPUs (AMD EPYC).", "Our DFT code, HSE06 single point with band energies (11 atoms, 36 k-points, bands at 3 k-points): 42 s on 16 vCPUs (AMD EPYC).", "Our DFT code, r²SCAN single point with band energies (11 atoms, 135 k-points, bands at 4 k-points): 10 s on 4 vCPUs (AMD EPYC).", "Our DFT code, r²SCAN DFPT Γ-point phonons, permittivity and Born charges with their ground state (11 atoms, 75 k-points, further k-points of its own for the field's response): 17 s on 16 vCPUs (AMD EPYC).", "pydefect, finite-size charge corrections, 165 runs: 2 to 3 s each on 4 vCPUs, summing to 5.8 min.", "Our DFT code, r²SCAN DFPT permittivity and Born charges with their ground state (11 atoms, 75 k-points, further k-points of its own for the field's response): 11 s on 16 vCPUs (AMD EPYC).", "Our DFT code, RPA@r²SCAN dielectric matrix at one q-point with its ground state (11 atoms, 3 k-points, 675 empty bands, 150 eV screening cutoff): 8 s on 16 vCPUs (Intel Xeon).", "Our DFT code, DD-RSH-CAM single point (11 atoms, 36 k-points): 27 s on 16 vCPUs (Intel Xeon).", "Our DFT code, DD-RSH-CAM's screened stand-in single point with band energies (11 atoms, 36 k-points, bands at 3 k-points): 61 s on 16 vCPUs (Intel Xeon).", "Its runs, timed or not, include those on the perfect crystal, and any on an element, but not those behind its hull of competing phases."]}}